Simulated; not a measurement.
{"formula": "MoO3", "space_group": "Pc", "property": "large polarons", "method": {"name": "r²SCAN+rVV10, by Fröhlich's model and Feynman's solution of it, from the band masses, the Born charges and the vibrations at Γ, with the response to a field in r²SCAN", "program": "dft", "known_error": "In our tests on six simple semiconductors and halides, the electrons' coupling lay within 20% of the value that follows from measurements in five (listed by Devreese, arXiv:cond-mat/0004497) and was half of it in CuCl (whose measured phonon we took from memory), and holes, edges of d or f bands and compounds of Pb, Bi or Po weren't tested."}, "notes": ["Masses are in electron masses, at the polar phonons' energy from each band edge, and α is the Fröhlich coupling. The model leaves out short-range forces, which can trap a carrier whatever its α.", "Here k is in the reciprocal vectors of the cell that is given.", "The remaining notes are on the crystal's structure and ground state.", "The gap in r²SCAN+rVV10 is typically 20 to 30% too narrow, by our tests."], "caution": "Some of these results are doubtful; see the notes after them.", "structure": {"cell": {"a": 8.363, "b": 4.878, "c": 5.328, "beta": 112.34}, "sites": [["Mo", "2a", 0, 0.23, 0], ["Mo", "2a", 0.4989, 0.2696, 0.2446], ["O", "2a", -0.024, 0.5398, 0.1695], ["O", "2a", 0.107, -0.0299, 0.8019], ["O", "2a", 0.2937, 0.39, 0.1203], ["O", "2a", 0.482, 0.0244, 0.9339], ["O", "2a", 0.6026, 0.5064, 1.0299], ["O", "2a", 0.8024, 0.0815, 0.8817]], "relaxed_in": "r²SCAN+rVV10", "starting_structure": "a calculated one from the Materials Project"}, "values": {"electron_frohlich_coupling": 2.58, "electron_polaron_binding_meV": 182, "electron_polaron_mass_m_e": 2.5, "hole_frohlich_coupling": 4.3, "hole_polaron_binding_meV": 309, "hole_polaron_mass_m_e": null, "mean_longitudinal_polar_phonon_meV": 71}, "ground_state": {"method": "r²SCAN+rVV10", "program": "dft", "energy_above_hull_meV_per_atom": 79, "magnetic_order": "none"}, "notes_on_the_results": {"notes": ["ε∞ is 5.52 and ε₀ is 31.7, and 1/ε∞ − 1/ε₀, as a mean over directions, is 0.143. The longitudinal polar modes that screen most lie between 31 and 124 meV. One mean stands for them only roughly.", "Electrons, at Γ: the conductivity mass is 1.1, and α uses ⟨√m⟩² = 1.5. Summed over the polar modes, α is 2.58, and with a mean phonon of 68 meV the length √(ħ/2mω) is 6.2 Å. The polaron is bound by 182 meV, and its mass is 2.5. With the band's anisotropy, the coupling is taken to add to the polaron's mass as α = 3.53 would in a round band. By direction and band, the masses run from about 0.57 to 11 or more, so one mass stands for them only roughly.", "Holes, at the zone-boundary point k = (0.5, 0, 0): the conductivity mass is 2.8, and α uses ⟨√m⟩² = 4.2. Summed over the polar modes, α is 4.30, and with a mean phonon of 68 meV the length √(ħ/2mω) is 3.7 Å. The polaron is bound by 309 meV, and its mass is 19. With the band's anisotropy, the coupling is taken to add to the polaron's mass as α = 6.00 would in a round band. By direction and band, the masses run from about 1.6 to 140 or more, so one mass stands for them only roughly. The polaron's mass counts as no value, since at so strong a coupling it rises steeply with any error in α, and the carrier may trap itself.", "In this method a strain lowers the structure's energy, so it is mechanically unstable, and these values are for it undistorted.", "The remaining notes are on the crystal's structure and ground state.", "The crystal's relaxation moved far from the starting structure.", "The crystal lies 79 meV per atom above another structure of this formula, in space group P2_1/c.", "Another structure of this formula, a measured one (COD 9014987) in space group Pnma, lies 55 meV per atom below the crystal."]}, "run_times": {"this_property": ["r²SCAN+rVV10 finite-difference Γ-point phonons with their ground state (16 atoms, 72 k-points): 2.4 min on 16 vCPUs (AMD EPYC).", "r²SCAN DFPT permittivity and Born charges with their ground state (16 atoms, 72 k-points, further k-points of its own for the field's response): 60 s on 16 vCPUs (AMD EPYC).", "r²SCAN+rVV10 single point with band energies, 2 runs (16 atoms, 48 k-points, bands at 105 k-points): 11 s each on 16 vCPUs (AMD EPYC).", "Together these used 60 vCPU-minutes."]}}